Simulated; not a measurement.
{"formula": "Nb4AuInC2", "space_group": "P-6m2", "property": "relaxed structure and formation energy", "method": {"name": "r²SCAN", "program": "dft", "known_error": "On alloys and other crystals with few anions or none in our tests, it missed measured formation enthalpies by 0.05 eV per atom and volumes by 1.5% on average. Its competing phases and elements may have used any of our builds. Put on one zero, their energies agreed within 0.13 meV per atom in nine of ten, but about one magnetic run in fifty ended in another state."}, "notes": ["A learned potential took the relaxation's first steps, and DFT finished it. No distortion of lower symmetry was looked for, except any that an order of spins or orbitals brings, so the crystal may be unstable against one.", "The values with spin–orbit coupling rest on a further run, with no atom moved. All the others leave it out.", "The hull is built from a list of measured and predicted phases of these elements, in the same method. Most of those were relaxed by a learned potential and then loosely by DFT, which in a few left the potential's cell as it was.", "In our tests the cohesive energies of 22 transition metals missed by 0.4 eV per atom on average, and a compound carries its elements' errors in proportion.", "The states at the Fermi level are averaged over about 0.1 eV.", "A label such as Nb1 counts that element's sites, in the structure's order.", "Our list of phases has no other structure of this formula, so none was compared."], "values": {"formation_energy_eV_per_atom": -0.509, "energy_above_hull_meV_per_atom": 4, "cohesive_energy_eV_per_atom": 6.36, "band_gap_eV": 0.0, "states_at_fermi_level_per_eV_per_atom": 0.38, "unenhanced_sommerfeld_coefficient_mJ_per_K2_per_mol_of_atoms": 0.89, "density_g_per_cm3": 9.55, "volume_Å3_per_atom": 15.38, "magnetic_order": "none", "formation_energy_with_spin_orbit_eV_per_atom": -0.518, "band_gap_with_spin_orbit_eV": 0.0, "states_at_fermi_level_with_spin_orbit_per_eV_per_atom": 0.39, "dimensions_of_bonding": 3, "is_polar": false, "nearest_neighbours_Å": {"Nb–C": 2.18, "Nb–Au": 2.89, "Nb–In": 3.04}, "neighbours": {"Nb1": "3 C at 2.19 Å, 9 Nb (3 at 3.00 and 6 at 3.18 Å) and 3 In at 3.04 Å", "Nb2": "3 C at 2.18 Å, 3 Au at 2.89 Å and 9 Nb (3 at 3.00 and 6 at 3.18 Å)", "Au": "6 Nb at 2.89 Å and 6 Au at 3.18 Å [anticuboctahedron]", "In": "6 Nb at 3.04 Å and 6 In at 3.18 Å [anticuboctahedron]", "C": "6 Nb (3 at 2.18 and 3 at 2.19 Å) [CNb₆ octahedron, angles 87 to 94°]"}, "lowest_mixture_of_other_formulas": [{"formula": "Nb2C", "space_group": "Pnma", "share_of_atoms": 0.75, "formation_energy_eV_per_atom": -0.591, "structure_is_from": "the Materials Project"}, {"formula": "AuIn", "space_group": "Cmcm", "share_of_atoms": 0.25, "formation_energy_eV_per_atom": -0.28, "structure_is_from": "our own calculations"}], "energy_above_that_mixture_meV_per_atom": 4}, "structure": {"cell": {"a": 3.177, "c": 14.081}, "sites": [["Nb", "2g", 0, 0, 0.3278], ["Nb", "2h", "1/3", "2/3", 0.1589], ["Au", "1a", 0, 0, 0], ["In", "1d", "1/3", "2/3", 0.5], ["C", "2i", "2/3", "1/3", 0.2423]], "relaxed_in": "r²SCAN", "before_relaxation": {"source": "a calculated one from the Open Quantum Materials Database", "space_group": "P-6m2", "cell": {"a": 3.188, "c": 14.203}, "sites": [["Nb", "2g", 0, 0, 0.3288], ["Nb", "2h", "1/3", "2/3", 0.1601], ["Au", "1a", 0, 0, 0], ["In", "1d", "1/3", "2/3", 0.5], ["C", "2i", "2/3", "1/3", 0.2438]]}}, "notes_on_the_results": {"notes": ["Through its 3 C, each Nb shares edges with 3 Nb, and corners with 9 Nb (Nb–C–Nb 93 to 179°). That count leaves out Au and In.", "The formation energy is relative to bcc Nb, fcc Au, tetragonal In and graphite.", "No lower state came from starting with parallel spins."]}, "run_times": {"relaxation_and_ground_state": ["The learned potential PET-MAD, first guess at the structure, which DFT may not use (8 atoms): 12 s on 4 vCPUs (Intel Xeon).", "r²SCAN single point, 5 runs (8 atoms): from 8 s (363 k-points, light settings) to 20 s (1,024 k-points) on 4 vCPUs (Intel Xeon), summing to 68 s.", "r²SCAN relaxation (8 atoms, 432 k-points, 5 steps): 20 s on 4 vCPUs (Intel Xeon).", "r²SCAN single point with band energies (8 atoms, 432 k-points, bands at 164 k-points): 26 s on 4 vCPUs (Intel Xeon).", "r²SCAN single point with density of states (8 atoms, 162 k-points, 1,296-point k-mesh for the density of states): 17 s on 4 vCPUs (Intel Xeon).", "r²SCAN+SOC single point with density of states (8 atoms, 162 k-points, 1,296-point k-mesh for the density of states): 16 s on 16 vCPUs (AMD EPYC).", "Together these used 14 vCPU-minutes."]}}